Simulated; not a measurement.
{"step": "CCCC(CF)O* → CCCC(C)O* + F*", "face": "θ-CuAl₂(101)", "about": "Part of a network of reactions for the thermal atomic layer deposition of CuAl2 on itself. The slab was cut from the crystal at rev-vdW-DF2's lattice (a = 6.044, c = 4.870 Å), and is 6.3 Å thick, with its lowest 42% of atoms held and Al and Cu outermost. In rev-vdW-DF2 its surface energy is 20% above that of the lowest face that was tried, (001), at chemical potentials midway between those of the film's equilibria with its two neighbouring solids. In rev-vdW-DF2's tests of this slab with Cl, CO and an adatom, a finer k-mesh than the energies' moved an energy of adsorption by up to 0.03 eV (2.5%), a wider cell (where the site was the same) by 0.01 eV (1.1%), and more held layers by 0.11 eV (10.4%), where the percentages are of those energies' mean size. By rev-vdW-DF2's static energies this ending would take up more Al even at the film's Al-poor limit, so a lone fragment here binds to a face that would probably be partly covered. The film is taken to be this form of the crystal, though it may grow in another, or be amorphous.", "method": "Plane-wave PAW DFT in our DFT code. rev-vdW-DF2 made the structures and vibrations, from starts that learned potentials proposed, and r²SCAN+rVV10, optB88-vdW and RPBE are single points on those structures. optB88-vdW is close kin to rev-vdW-DF2, so their agreement shows little, and RPBE has no dispersion, so it binds large fragments too weakly. A star marks what is adsorbed. Each fragment is alone in its cell on a clean face, where a film that grows is crowded and rough. Energies are electronic, with no zero-point energy unless they say so. The slab is Al48Cu24, with its lowest 30 atoms held, in a cell of 1.41 nm² by 22.5 Å, with a dipole correction. Its k-mesh is 2×2 shifted for structures and 3×3 shifted for energies, which are extrapolated from a Gaussian smearing of 0.2 eV. Each energy had a search for lower electronic states. rev-vdW-DF2's also tested for a magnet, and the other methods have spin only where it found one. Wavenumbers are with the slab held still, so by the reduced mass the stretch of a bond to one of its atoms is too low, by up to about half where that atom is much the lighter. Reactants and products are each at their lowest found, and apart, from runs that aren't among those timed here. Atoms count as bonded within 1.22 times the sum of their covalent radii plus 0.1 Å, and hollows of different stacking aren't told apart.", "search": "The learned potential PET-MAD began 18 scans and 40 guesses with the bonds half made, and refined the lowest, which it also tried at 24 other places. Another learned potential climbed from 32 copies of the lowest tops. A second search began from a low pose of CCCC(CF)O* that DFT had relaxed, and DFT also tried pulling that apart. DFT tried 2 of the lowest paths, and a lower one may exist. Moves between sites and conformers are taken to be faster than the step. One calculator jumped between all these structures, which is the likely cause of any warning on its trajectory's energy.", "known_errors": ["Against 15 barriers of small molecules on Ru, Rh, Ir and NiAl, derived from measurements (three are those of functionals that match molecular beams, one of them RPBE), the mean absolute error was 0.41 eV (46% of the mean size) in rev-vdW-DF2, 0.50 (55%) in r²SCAN+rVV10, 0.35 (39%) in optB88-vdW and 0.16 (18%) in RPBE. On average rev-vdW-DF2 put the 7 from the gas 0.56 eV (77%) too low, the 5 splittings on the surface 0.29 eV (31%) too low and the 3 recombinations 0.28 eV (22%) too high. In rev-vdW-DF2, 29 differences between them of over 0.2 eV (0.87 on average) were 58% off, and 86% had the right sign. So rev-vdW-DF2 missed our pass mark (0.2 eV and 25%, with differences under 50% off and 85% right in sign). RPBE met it. Trends between faces are barely tested. No measured case had a halogen, a precursor or a large ligand, or was on Mo or a silicide.", "A random 162 steps were searched again on PET-MAD alone, about three times as hard and from another seed. In rev-vdW-DF2 its top was over 0.1 eV lower (about 14% of a typical barrier) in 24, and that much higher in 11. Only 10 of the lower ones were converged saddles that lead to the products, and those were at most 0.5 eV lower.", "As a test of the program alone, VASP made r²SCAN+rVV10 single points on the same structures for 1099 steps of smaller fragments without spin. Its barriers differed from our DFT code's by a mean 0.004 eV (0.6% of their mean size), and by at most 0.03."], "outcome": "On the lowest proposed path DFT found no saddle, and its start relaxed straight to the products. The top is no stationary point: DFT relaxed it with its reacting coordinates held where PET-MAD's path was highest, and with springs on any other bond within the adsorbate that was about to part.", "top_above_the_reactants_eV": {"rev-vdW-DF2": 0.69, "r²SCAN+rVV10": 0.52, "optB88-vdW": 0.78, "RPBE": 0.67, "range": "0.26 eV, 39% of their mean size (0.26 eV without RPBE)"}, "reaction_energy_eV": {"rev-vdW-DF2": -1.83, "r²SCAN+rVV10": -2.12, "optB88-vdW": -1.82, "RPBE": -1.86, "range": "0.30 eV, 16% of their mean size (0.30 eV without RPBE)", "signs": "agree"}, "rates": {"about": "By transition-state theory, at kT/h over the highest in free energy of the top and the two sides, with no tunnelling, diffusion or count of equivalent paths. Where two fragments meet, a constant is per site, and is to be multiplied by both coverages. The adsorbate's atoms vibrate harmonically on a rigid slab, with imaginary modes and those under 50 cm⁻¹ raised to that, which understates the entropy of what is loosely bound.", "°C": [200, 300, 400], "forward": {"rev-vdW-DF2_zero_point_change_to_the_top_eV": -0.05, "rev-vdW-DF2_prefactor_over_the_top_at_300_°C_per_s": "1.1e+13", "log10_rate_constant_per_s": {"rev-vdW-DF2": [6.2, 7.4, 8.3], "r²SCAN+rVV10": [8.0, 8.9, 9.6], "optB88-vdW": [5.2, 6.6, 7.6], "RPBE": [6.3, 7.5, 8.4], "range": [2.8, 2.3, 2.0], "range_without_RPBE": [2.8, 2.3, 2.0]}}, "backward": {"rev-vdW-DF2_zero_point_change_to_the_top_eV": -0.02, "rev-vdW-DF2_prefactor_over_the_top_at_300_°C_per_s": "2.6e+12", "log10_rate_constant_per_s": {"rev-vdW-DF2": [-14.2, -9.5, -6.2], "r²SCAN+rVV10": [-15.5, -10.6, -7.1], "optB88-vdW": [-15.0, -10.2, -6.8], "RPBE": [-14.3, -9.6, -6.3], "range": [1.3, 1.1, 0.9], "range_without_RPBE": [1.3, 1.1, 0.9]}}}, "in_rev-vdW-DF2": {"apart": {"CCCC(CF)O*": "C to 2 Al and 1 Cu; C to 1 Al; C to 1 Al and 1 Cu (×2); C to 1 Cu; O to 1 Al", "CCCC(C)O*": "C to 2 Al and 1 Cu; C to 1 Al (×2); C to 1 Al and 1 Cu; C to 3 Al; O to 1 Al", "F*": "F to 1 Al"}, "along_the_path": {"top": {"eV_against_the_top_on_the_structures_mesh": 0.0, "parting_C6–F7_Å": 1.63, "bonded": "C to 2 Al and 1 Cu; C to 1 Al; C to 1 Al and 1 Cu; O to 1 Al; C to 2 Al; F to 1 Al"}, "after": {"eV_against_the_top_on_the_structures_mesh": -2.7, "parting_C6–F7_Å": 3.45, "bonded": "C to 2 Al and 1 Cu; C to 1 Al (×2); C to 1 Al and 1 Cu; O to 1 Al; C to 3 Al; F to 2 Al"}}, "at_the_top": {"bonds_to_the_slab_Å": {"C1–Al(s)": [1.97, 2.33], "C1–Cu(s)": [2.17], "C2–Al(s)": [2.15], "C3–Cu(s)": [2.06], "C3–Al(s)": [2.3], "O5–Al(s)": [1.81], "C6–Al(s)": [1.99, 2.27], "F7–Al(s)": [1.86]}, "own_bonds_Å": {"C1–C2": 1.28, "C2–C3": 1.38, "C3–C4": 1.42, "C4–O5": 1.34, "C4–C6": 1.43, "C6–F7": 1.63}, "bader_charge_e": -3.84, "bader_charges_e": {"C1": -0.82, "C2": -0.49, "C3": -0.32, "C4": 0.64, "O5": -1.3, "C6": -0.84, "F7": -0.7}, "work_function_eV": {"clean": 4.6, "with_it": 4.78}, "d_band_centre_of_the_bonded_atoms_when_clean_eV": -3.3, "largest_move_of_a_slab_atom_Å": 0.52, "wavenumbers_cm-1": "196i 127 182 193 243 271 279 293 320 382 423 460 513 565 662 722 948 1114 1259 1301 1776", "structure_Å": "C1 0.00 0.00 0.80; C2 0.02 1.23 1.15; C3 0.05 2.61 1.02; C4 -1.20 3.27 1.15; O5 -2.31 2.60 1.46; C6 -1.28 4.62 0.68; F7 -2.64 5.19 1.36; Al(s) 0.34 1.48 -0.96; Cu(s) -1.82 -0.11 -0.38; Al(s) 0.00 -1.82 0.05; Cu(s) 1.34 3.71 -0.15; Al(s) -3.26 2.10 0.01; Al(s) -3.00 5.61 -0.42; Al(s) -0.08 6.08 0.05"}}, "notes_on_the_results": {"doubts": ["CCCC(CF)O* moves an atom of the slab by 1.33 Å, so it doesn't simply lie on the face as that was cut.", "The minimum just after the top lies 0.24 eV below the products apart, so the way back from there is that much higher."]}, "run_times": ["a search for a fragment's poses with the learned potential PET-MAD (79 atoms): 659 s on 16 vCPUs (AMD EPYC).", "a search for a step's saddles with the learned potential PET-MAD, 2 runs (79 atoms): 508 to 1,181 s each on 16 vCPUs (AMD EPYC).", "rev-vdW-DF2 search for a saddle and its ends in our DFT code, with the learned potential PET-MAD choosing the steps, 4 runs (79 atoms): 82 to 1,891 s each on 16 vCPUs (AMD EPYC, Intel Xeon).", "rev-vdW-DF2 relaxation of a slab in our DFT code (72 atoms): 53 s on 16 vCPUs (Intel Xeon).", "rev-vdW-DF2 single point on a slab in our DFT code, with a search for lower electronic states, 3 runs (72 to 79 atoms): 18 to 276 s each on 16 vCPUs (AMD EPYC, Intel Xeon).", "r²SCAN+rVV10 single point on a slab in our DFT code, with a search for lower electronic states, 2 runs (72 to 79 atoms): 151 to 152 s each on 16 vCPUs (AMD EPYC, Intel Xeon).", "optB88-vdW single point on a slab in our DFT code, with a search for lower electronic states, 2 runs (72 to 79 atoms): 28 to 61 s each on 16 vCPUs (AMD EPYC).", "RPBE single point on a slab in our DFT code, with a search for lower electronic states, 2 runs (72 to 79 atoms): 21 to 30 s each on 16 vCPUs (AMD EPYC).", "searches for saddles and their ends with a learned potential, and not DFT (79 atoms): 21 s on one shared H100.", "rev-vdW-DF2 force constants of an adsorbate by finite differences in our DFT code, 2 runs (79 atoms): 495 to 818 s each on 16 vCPUs (Intel Xeon)."]}